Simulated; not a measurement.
{"formula": "Li3NbO4", "space_group": "I-43m", "property": "Seebeck coefficient against doping and temperature", "of": {"carriers": "electrons"}, "method": {"name": "Boltzmann equation at a constant relaxation time, on r²SCAN's bands with spin–orbit coupling", "program": "The DFT code and BoltzTraP2 26.3.1", "known_error": "In our only tests with gaps over 1 eV in r²SCAN, on three oxides and TiCoSb, whose gaps reach 2.2 eV, it fell short of all 14 measured coefficients, typically by a third."}, "notes": ["BoltzTraP2 interpolated the bands from 21 k-points that symmetry leaves distinct, and misses further points near the edges by about 4 meV.", "Each mass is that of one parabolic band with as many electrons and the same conductivity or Seebeck coefficient.", "While one sign of carrier conducts, the coefficient depends on how the relaxation time changes with energy, and not on its length. The second set of values has scattering in proportion to the density of states, which in doped crystals missed measurements by more, nearly always falling short, and sometimes had the wrong sign.", "The highest power factor is sought among the dopings of 10¹⁷ to 10²¹ per cm³ that give the coefficient the carriers' own sign, and leave the Fermi level within 0.5 eV of the gap.", "Doping only moves the Fermi level in the static crystal's bands, which is crude at 10²¹ per cm³. Phonon drag and polarons are left out, and whether the crystal can be so doped or so heated isn't calculated.", "The remaining notes are on the crystal's structure and ground state.", "In a wide-gap oxide of Ti, V, Nb, Ta, Mo or W, the gap in r²SCAN is typically 0 to 15% below the measured edge of absorption, by our tests."], "values": {"net_doping_per_cm3": [1e+18, 1e+19, 1e+20, 1e+21], "seebeck_coefficient_microvolt_per_K": {"300 K": [-636, -438, -245, -88], "600 K": [-721, -522, -326, -138], "900 K": [-760, -562, -364, -168]}, "seebeck_coefficient_with_scattering_by_density_of_states_microvolt_per_K": {"300 K": [-577, -380, -190, -40], "600 K": [-663, -464, -268, -84], "900 K": [-711, -512, -315, -121]}, "conductivity_over_relaxation_time_1e18_per_ohm_m_s": {"300 K": [0.014, 0.14, 1.4, 12], "600 K": [0.011, 0.11, 1.1, 9.5], "900 K": [0.0081, 0.081, 0.8, 6.9]}, "fermi_level_above_the_conduction_band_bottom_eV": {"300 K": [-0.13, -0.07, 0.0, 0.1], "600 K": [-0.31, -0.2, -0.07, 0.07], "900 K": [-0.53, -0.35, -0.17, 0.02]}, "conductivity_mass_in_electron_masses": {"300 K": [2.0, 2.0, 2.0, 2.3], "600 K": [2.5, 2.5, 2.5, 3.0], "900 K": [3.5, 3.5, 3.5, 4.1]}, "seebeck_mass_in_electron_masses": {"300 K": [3.0, 3.0, 3.0, 3.1], "600 K": [2.9, 2.9, 2.9, 2.7], "900 K": [2.6, 2.6, 2.6, 2.4]}, "highest_power_factor_over_relaxation_time_1e10_W_per_m_K2_s": {"300 K": 11, "600 K": 19, "900 K": 20}, "doping_at_that_power_factor_per_cm3": {"300 K": 4e+20, "600 K": 6e+20, "900 K": 8e+20}, "seebeck_coefficient_at_that_power_factor_microvolt_per_K": {"300 K": -139, "600 K": -177, "900 K": -191}, "gap_of_these_bands_eV": 4.47}, "structure": {"cell": {"a": 8.397}, "sites": [["Li", "24g", 0.121, 0.121, 0.3938], ["Nb", "8c", 0.3594, 0.3594, 0.3594], ["O", "8c", 0.1134, 0.1134, 0.1134], ["O", "24g", 0.1229, 0.1229, 0.6373]], "relaxed_in": "r²SCAN", "starting_structure": "a measured one from the Crystallography Open Database"}, "ground_state": {"method": "r²SCAN", "program": "dft", "energy_above_hull_meV_per_atom": 0, "magnetic_order": "none"}, "notes_on_the_results": {"notes": ["The bands have a gap of 4.47 eV, against a gap of 4.48 eV without spin–orbit coupling.", "Within 0.3 eV of their bottom, the conduction bands have minima at Γ (one valley, shared by 2 bands)."]}, "run_times": {"this_property": ["r²SCAN+SOC single point with band energies, 2 runs (32 atoms, 32 k-points): 68 s (bands at 10 k-points) and 78 s (bands at 39 k-points) on 16 vCPUs.", "BoltzTraP2, band interpolation and Boltzmann transport (32 atoms, 66 bands, 21 irreducible k-points): 13 s on 4 vCPUs (Intel Xeon).", "BoltzTraP2, band interpolation and search for valleys (32 atoms, 66 bands, 21 irreducible k-points): 2 s on 4 vCPUs (Intel Xeon).", "Together these used 40 vCPU-minutes."]}}